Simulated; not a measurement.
{"formula": "CdTe", "space_group": "F-43m", "property": "the gap and the moments in HISS, a hybrid with two range separations", "method": {"name": "a middle-range hybrid, starting from the crystal as relaxed in r²SCAN+rVV10", "program": "dft", "run_in": "HISS", "in_general": "HISS has exact exchange only at middle range (Lucero et al., 2012). Spin–orbit coupling and zero-point motion are left out. Allowing for those, in our tests it usually beat HSE06 in main-group semiconductors above 1.5 eV (tetrahedral ones mostly within 0.3), copper and silver halides, and wide-gap ionic crystals, though there it stays too narrow. Narrower gaps were too wide, and transition-metal oxides' by up to 3 eV. The DFT code gives the levels and the moments, and our own scripts find the band edges among them.", "caveats": ["Spin–orbit coupling, which is left out, may narrow this gap. In our tests on 257 tellurides, pooled over methods from PBE and r²SCAN to hybrids and G₀W₀, it took 0.2 eV off the gap in the median, and up to 0.6.", "The authors of HISS fitted its three parameters partly to the band gaps of a small set of solids, and this crystal may have been among them."]}, "notes": ["The DFT code calculated the crystal as relaxed in r²SCAN+rVV10, with no atom moved, in HISS, which has exact exchange only at middle range, on PBE: at most 36%, where two electrons are 0.8 Å apart, and none where they meet or are far apart."], "values": {"band_gap_by_HISS_in_eV": 1.9, "excess_of_the_least_direct_gap_over_the_band_gap_by_HISS_in_eV": 0}, "structure": {"cell": {"a": 6.52}, "sites": [["Cd", "4a", 0, 0, 0], ["Te", "4c", 0.25, 0.25, 0.25]], "relaxed_in": "r²SCAN+rVV10", "starting_structure": "a measured one from the Crystallography Open Database"}, "notes_on_the_results": {"notes": ["Band gap (HISS): 1.90 eV, direct, at Γ. Spin–orbit coupling, which is left out, may narrow this gap. In our tests on 257 tellurides, pooled over methods from PBE and r²SCAN to hybrids and G₀W₀, it took 0.2 eV off the gap in the median, and up to 0.6. r²SCAN+rVV10's own gap is 1.17 eV, and direct."]}, "run_times": {"this_calculation": ["HISS single point (2 atoms, 6×6×6 k-mesh): 17 s on 16 vCPUs (Intel Xeon)."]}}